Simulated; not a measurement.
{"formula": "BiCdSe2Cl", "space_group": "C2/m", "property": "effective masses", "method": {"name": "r²SCAN+rVV10 without spin–orbit coupling or phonons, as the bare bands' conductivity masses, averaged over each edge's carriers at 300 K", "program": "The DFT code and BoltzTraP2 26.3.1", "known_error": "Without spin–orbit coupling, masses in compounds of Tl, Pb, Bi, Po or At can be far off, and in our tests on two lead chalcogenides were about four times the measured ones or more."}, "notes": ["A carrier's mass is the harmonic mean over directions.", "The distance to the next band is the least at one k-point, among the states within 0.1 eV of the edge.", "Spin–orbit coupling on its heavy atoms can change the masses markedly.", "Coordinates of k are in the reciprocal axes of the conventional cell.", "The remaining notes are on the crystal's structure and ground state.", "Without spin–orbit coupling, the gap in r²SCAN+rVV10 of a compound of Pb, Bi or Po can be far wider than the real one, as it is in PbTe and Bi₂Te₃.", "With spin–orbit coupling a gap in r²SCAN+rVV10 is usually too narrow, so it needn't be nearer the real one than the gap without."], "caution": "The crystal's structure or ground state is in some doubt; see the notes after the results.", "structure": {"cell": {"a": 13.214, "b": 4.077, "c": 9.764, "beta": 92.37}, "sites": [["Bi", "4i", 0.2712, 0, 0.2953], ["Cd", "2a", 0, 0, 0], ["Cd", "2c", 0, 0, 0.5], ["Se", "4i", 0.087, 0, 0.7553], ["Se", "4i", 0.3587, 0, 0.555], ["Cl", "4i", 0.3723, 0, 0.9221]], "relaxed_in": "r²SCAN+rVV10", "starting_structure": "a calculated one from the Alexandria database"}, "values": {"electron_mass_mₑ": 0.29, "electron_masses_by_direction_mₑ": {"along b": 0.17, "along c": 0.34, "along a": 0.74}, "electron_density_of_states_mass_mₑ": 0.34, "effective_density_of_conduction_states_at_300_K_per_cm3": 4.9e+18, "conduction_bottom_at": "zone-boundary point k = (1, 0, 0)", "distance_to_the_next_conduction_band_eV": 0.71, "hole_mass_mₑ": 0.68, "hole_masses_by_direction_mₑ": {"along b": 0.41, "at 2° from a": 0.58, "at 2° from the normal to the ab plane": 3.8}, "hole_density_of_states_mass_mₑ": 3.6, "effective_density_of_valence_states_at_300_K_per_cm3": 1.7e+20, "valence_top_at": "zone-boundary point k = (1, 0, 0)", "distance_to_the_next_valence_band_eV": 0.06}, "ground_state": {"method": "r²SCAN+rVV10", "program": "dft", "energy_above_hull_meV_per_atom": 15, "magnetic_order": "none"}, "notes_on_the_results": {"notes": ["The remaining notes are on the crystal's structure and ground state.", "The crystal lies 15 meV per atom above another structure of this formula, one from our own calculations in space group Pnma."]}, "run_times": {"this_property": ["r²SCAN+rVV10 single point with band energies, 5 runs (10 atoms, 40 k-points): from 10 s (bands at 64 k-points) to 22 s (bands at 281 k-points) on 16 vCPUs, summing to 78 s.", "BoltzTraP2, band interpolation and Boltzmann transport (10 atoms, 4 bands, 568 irreducible k-points): 5 s on 4 vCPUs (AMD EPYC).", "Together these used 21 vCPU-minutes."]}}